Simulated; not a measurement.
{"formula": "NaPr(SeO4)2", "space_group": "P-1", "property": "effective masses", "method": {"name": "r²SCAN without spin–orbit coupling or phonons, as the bare bands' conductivity masses, averaged over each edge's carriers at 300 K", "program": "Our DFT code and BoltzTraP2 26.3.1"}, "notes": ["A carrier's mass is the harmonic mean over directions.", "The distance to the next band is the least at one k-point, among the states within 0.1 eV of the edge.", "Real 4f levels, which are left out, can lie within the gap, and then take the place of a band edge.", "Coordinates of k are in the reciprocal axes of the conventional cell.", "The remaining notes are on the crystal's structure and ground state.", "Pr is calculated as trivalent, with its 4f electrons held in the core, so their moment and levels are left out. Its PAW file is pslibrary's, regenerated with an added f projector that was set by agreement with VASP.", "Pr's filled 4f level can really lie above the anions' bands, and narrow the gap greatly.", "The gap in r²SCAN is usually too narrow, unless a real 4f level lies inside it."], "caution": "Some of these results are doubtful; see the notes after them.", "values": {"electron_mass_mₑ": 0.61, "electron_masses_by_direction_mₑ": {"at 13° from [110]": 0.56, "at 13° from c": 0.62, "at 15° from [1−10]": 0.65}, "electron_density_of_states_mass_mₑ": 0.59, "effective_density_of_conduction_states_at_300_K_per_cm3": 1.1e+19, "conduction_bottom_at": "Γ", "distance_to_the_next_conduction_band_eV": 0.99, "hole_mass_mₑ": 5.8, "hole_masses_by_direction_mₑ": {"at 20° from [11−1]": 3.6, "at 12° from [011]": 5.0, "at 20° from a": 25}, "hole_density_of_states_mass_mₑ": 6.3, "effective_density_of_valence_states_at_300_K_per_cm3": 4e+20, "valence_top_at": "zone-boundary point k = (0.5, −0.5, 0)", "distance_to_the_next_valence_band_eV": 0.06}, "structure": {"cell": {"a": 6.611, "b": 7.158, "c": 7.382, "alpha": 80.85, "beta": 82.91, "gamma": 89.58}, "sites": [["Na", "2i", 0.0723, 0.1915, 0.2171], ["Pr", "2i", 0.3566, 0.694, 0.3009], ["Se", "2i", 0.1339, 0.3146, 0.7162], ["Se", "2i", 0.4274, 0.7856, 0.7883], ["O", "2i", 0.0058, 0.8534, 0.3381], ["O", "2i", 0.0327, 0.5161, 0.2613], ["O", "2i", 0.2575, 0.2443, 0.8932], ["O", "2i", 0.2725, 0.7972, 0.9784], ["O", "2i", 0.2859, 0.7865, 0.6201], ["O", "2i", 0.3213, 0.3871, 0.5481], ["O", "2i", 0.4096, 0.0356, 0.2593], ["O", "2i", 0.4358, 0.4052, 0.1812]], "relaxed_in": "r²SCAN", "starting_structure": "a calculated one from the Materials Project"}, "ground_state": {"method": "r²SCAN", "program": "our DFT code", "energy_above_hull_meV_per_atom": 0, "magnetic_order_without_4f_moments": "none"}, "notes_on_the_results": {"on_the_method": {"known_error": "We have no test on bands as narrow as its holes', whose masses depend strongly on the functional, and whose real carriers often hop as small polarons."}}, "run_times": {"this_property": ["Our DFT code, r²SCAN single point with band energies, 5 runs (24 atoms, 36 k-points): from 14 s (bands at 85 k-points) to 39 s (bands at 297 k-points) on 16 vCPUs (AMD EPYC), summing to 2.2 min.", "BoltzTraP2, band interpolation and Boltzmann transport (24 atoms, 7 bands, 588 irreducible k-points): 8 s on 4 vCPUs (Intel Xeon).", "Together these used 37 vCPU-minutes."]}}